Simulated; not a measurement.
{"formula": "HfZr5Ti2", "space_group": "Immm", "property": "Bader charges", "method": {"name": "r²SCAN, with Bader's analysis of the density", "program": "our DFT code", "known_error": "In our tests on over 100 crystals, our DFT code's and VASP's mean charges of an element differed by 0.01 e in the median, and by about 0.3 e at most, in perchlorates, where our DFT code's match a calculation with all the electrons."}, "notes": ["A Bader charge is not an oxidation state: in a salt it's usually smaller, and in an alloy it also counts how the atoms share the space.", "Our own script averages the atoms' charges, and gives any maximum of the density on a bond between two like atoms of a non-metal or metalloid to those atoms.", "Electrons between the atoms, as in an electride, count as an atom's unless the density has a maximum there.", "The values leave out spin–orbit coupling."], "values": {"mean_charges_e": {"Hf": 0.17, "Zr": 0.08, "Ti": -0.28}, "mean_basin_volumes_Å3": {"Hf": 23.1, "Zr": 22.1, "Ti": 20.4}}, "structure": {"cell": {"a": 3.106, "b": 9.695, "c": 11.578}, "sites": [["Hf", "2a", 0, 0, 0], ["Zr", "2d", 0.5, 0, 0.5], ["Zr", "8l", 0, 0.2391, 0.3698], ["Ti", "4j", 0.5, 0, 0.2423]], "relaxed_in": "r²SCAN", "starting_structure": "a calculated one from the Alexandria database"}, "ground_state": {"method": "r²SCAN", "program": "our DFT code", "energy_above_hull_meV_per_atom": 76, "magnetic_order": "none"}, "run_times": {"this_property": ["Our DFT code, r²SCAN single point with Bader charges (8 atoms, 576 k-points): 53 s on 4 vCPUs (AMD EPYC)."]}}